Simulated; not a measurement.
{"formula": "Pb2V3O9", "space_group": "P1", "property": "magnetic ordering temperature, exchange couplings and magnons", "method": {"name": "r²SCAN+U (U = 1 eV on V) fit to collinear orders' energies, with a classical Monte Carlo", "program": "The DFT code and UppASD 6.0.2", "known_error": "On oxides and fluorides with a U it was mostly too low, and came within a quarter of the measured ordering temperature for 7 of 9 in our first test but only 1 of 11 in a second, where it gave 0.1 to 2 times the measured one, and it was far too high for a ferromagnetic iodide."}, "notes": ["The couplings are from the energies of collinear orders, with the relaxed crystal held. 19 runs were made, in cells of up to 56 atoms. The k-meshes have 12 to 36 points.", "The magnons are from linear spin-wave theory without anisotropy.", "The Curie–Weiss temperature is much rougher than an ordering temperature, and can have the wrong sign where couplings compete.", "A coupling's neighbours are the number of such pairs that an atom of its first site has, on average.", "With the same couplings, quantum spins S would have mean-field and Curie–Weiss temperatures (S + 1)/S times as large as these classical ones.", "With a U the couplings and magnons may still be too strong. Classical spins order too low, which can hide that in the temperature.", "An element's sites are numbered as they come in the structure.", "The values leave out spin–orbit coupling.", "The remaining notes are on the crystal's structure and ground state.", "r²SCAN+U can choose the wrong magnetic order, or give one to a crystal that really has none.", "A U can give moments to a compound with one d electron that really has none, as it does the metal SrVO₃, and VO₂, whose ions really pair."], "caution": "Some of these results are doubtful; see the notes after them.", "values": {"neel_temperature_K": 3.7, "mean_field_temperature_K": 6.8, "curie_weiss_temperature_K": -0.28, "model_keeps_the_order": true, "magnon_bandwidth_meV": 5.2, "fastest_magnon_speed_km_per_s": 1.8, "slowest_magnon_speed_km_per_s": 0.37, "mean_spins_with_what_they_induce_μB": {"V2": 1.0, "V3": 1.0}, "chief_couplings": [{"pair": "V2–V3", "distance_Å": 3.71, "neighbours": 1, "spins": "parallel", "J_meV": 0.44}, {"pair": "V2–V3", "distance_Å": 3.73, "neighbours": 1, "spins": "parallel", "J_meV": 0.38}, {"pair": "V2–V3", "distance_Å": 6.31, "neighbours": 1, "spins": "opposed", "J_meV": -0.51}, {"pair": "V2–V3", "distance_Å": 6.33, "neighbours": 1, "spins": "opposed", "J_meV": -0.42}, {"pair": "V2–V3", "distance_Å": 8.66, "neighbours": 1, "spins": "parallel", "J_meV": 0.02}, {"pair": "V2–V2", "distance_Å": 7.0, "neighbours": 2, "spins": "opposed", "J_meV": 0.01}]}, "structure": {"cell": {"a": 6.998, "b": 7.432, "c": 8.976, "alpha": 101.89, "beta": 103.27, "gamma": 116.12}, "sites": [["Pb", "1a", 0, 0, 0], ["Pb", "1a", 0.2332, 0.7165, 0.3355], ["Pb", "1a", 0.5862, 0.56, 0.1478], ["Pb", "1a", 0.817, 0.2656, 0.4792], ["V", "1a", 0.2634, 0.2267, 0.4022], ["V", "1a", 0.4053, 0.6627, 0.7296], ["V", "1a", 0.4149, 0.1733, 0.7514], ["V", "1a", 0.5569, 0.043, 0.0783], ["V", "1a", 0.8208, 0.7858, 0.5618], ["V", "1a", 1.0028, 0.4829, 0.9197], ["O", "1a", 0.0766, 0.023, 0.6564], ["O", "1a", 0.1165, 0.541, 0.7713], ["O", "1a", 0.195, 0.4681, 0.068], ["O", "1a", 0.23, 0.4302, 0.5124], ["O", "1a", 0.3892, 0.3135, 0.2745], ["O", "1a", 0.3812, 0.8487, 0.6691], ["O", "1a", 0.3873, 0.1078, 0.9503], ["O", "1a", 0.4276, 0.1573, 0.5309], ["O", "1a", 0.4512, 0.4145, 0.8135], ["O", "1a", 0.4373, 0.9556, 0.209], ["O", "1a", 0.5871, 0.8381, 0.9655], ["O", "1a", 0.6266, 0.7984, 0.4132], ["O", "1a", 0.7035, 0.7221, 0.707], ["O", "1a", 0.7428, 0.2498, 0.8276], ["O", "1a", 0.812, 0.2618, 0.1935], ["O", "1a", 0.867, 0.5977, 0.4632], ["O", "1a", 0.9625, 0.6748, 0.0192], ["O", "1a", 1.0086, 1.0069, 0.2853]], "relaxed_in": "r²SCAN+U (U = 1 eV on V)", "starting_structure": "a measured one from the Crystallography Open Database"}, "ground_state": {"method": "r²SCAN+U", "program": "dft", "energy_above_hull_meV_per_atom": 2, "magnetic_order": "antiferromagnetic"}, "notes_on_the_results": {"notes": ["They are fitted to E = −Σ J e·e over pairs of unit vectors, so a positive J favours parallel spins. There are 8 couplings, out to 8.7 Å, which take in those of longer bonds. Of the couplings, 2 are too small to tell from none, and taken as none. The fit has no separate term for one bond within that reach, at 7.43 Å, so its coupling is either missing or taken in by others. The fit misses the energies by 0.01 meV per spin, where those energies span 1.8 meV per spin.", "All of one atom's couplings add up to: V2 +1.75, V3 +1.77 meV. In such a sum each counts as positive where it favours this order. In the model, parallel spins lie 0.92 meV per spin above this order, with the structure held.", "In the model this order is stable against every small turn, so no spiral, canting or other order lies lower."]}, "run_times": {"this_property": ["r²SCAN+U single point, 19 runs (spin-polarised): from 29 s (28 atoms, 36 k-points) to 82 s (56 atoms, 18 k-points) on 16 vCPUs (AMD EPYC), summing to 18 min.", "UppASD, classical Heisenberg Monte Carlo temperature scan with the model's ground state and spin waves (4 spins and 12 couplings per cell, supercells of some thousands of spins): 20 s on 16 vCPUs (AMD EPYC).", "Together these used 4.9 vCPU-hours."]}}